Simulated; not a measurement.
{"formula": "ScZrNiCu", "space_group": "F-43m", "property": "relaxed structure and formation energy", "method": {"name": "r²SCAN", "program": "dft", "known_error": "On alloys and other crystals with few anions or none in our tests, it missed measured formation enthalpies by 0.05 eV per atom and volumes by 1.5% on average. Its competing phases and elements may have used any of our builds. Put on one zero, their energies agreed within 0.13 meV per atom in nine of ten, but about one magnetic run in fifty ended in another state."}, "notes": ["A learned potential took the relaxation's first steps, and DFT finished it. No distortion of lower symmetry was looked for, except any that an order of spins or orbitals brings, so the crystal may be unstable against one.", "The hull is built from a list of measured and predicted phases of these elements, in the same method. Most of those were relaxed by a learned potential and then loosely by DFT, which in a few left the potential's cell as it was.", "In our tests the cohesive energies of 22 transition metals missed by 0.4 eV per atom on average, and a compound carries its elements' errors in proportion.", "The states at the Fermi level are averaged over about 0.1 eV.", "Our list of phases has no other structure of this formula, so none was compared."], "values": {"formation_energy_eV_per_atom": -0.288, "energy_above_hull_meV_per_atom": 74, "cohesive_energy_eV_per_atom": 4.85, "band_gap_eV": 0.0, "states_at_fermi_level_per_eV_per_atom": 0.74, "unenhanced_sommerfeld_coefficient_mJ_per_K2_per_mol_of_atoms": 1.74, "density_g_per_cm3": 6.49, "volume_Å3_per_atom": 16.52, "magnetic_order": "none", "dimensions_of_bonding": 3, "is_polar": false, "nearest_neighbours_Å": {"Sc–Ni": 2.78, "Zr–Cu": 2.78, "Zr–Ni": 2.78}, "neighbours": {"Sc": "4 Ni at 2.78 Å, 4 Cu at 2.78 Å and 6 Zr at 3.21 Å", "Zr": "4 Ni at 2.78 Å, 4 Cu at 2.78 Å and 6 Sc at 3.21 Å", "Ni": "4 Zr at 2.78 Å, 4 Sc at 2.78 Å and 6 Cu at 3.21 Å", "Cu": "4 Zr at 2.78 Å, 4 Sc at 2.78 Å and 6 Ni at 3.21 Å"}, "lowest_mixture_of_other_formulas": [{"formula": "ScCu", "space_group": "Pm-3m", "share_of_atoms": 0.5, "formation_energy_eV_per_atom": -0.27, "structure_is_from": "the Materials Project"}, {"formula": "ZrNi", "space_group": "Cmcm", "share_of_atoms": 0.5, "formation_energy_eV_per_atom": -0.456, "structure_is_from": "the Materials Project"}], "energy_above_that_mixture_meV_per_atom": 74}, "structure": {"cell": {"a": 6.418}, "sites": [["Sc", "4a", 0, 0, 0], ["Zr", "4b", 0.5, 0.5, 0.5], ["Ni", "4c", 0.25, 0.25, 0.25], ["Cu", "4d", 0.75, 0.75, 0.75]], "relaxed_in": "r²SCAN", "before_relaxation": {"source": "a calculated one from the Open Quantum Materials Database", "space_group": "F-43m", "cell": {"a": 6.452}, "sites": [["Sc", "4a", 0, 0, 0], ["Zr", "4b", 0.5, 0.5, 0.5], ["Ni", "4c", 0.25, 0.25, 0.25], ["Cu", "4d", 0.75, 0.75, 0.75]]}}, "notes_on_the_results": {"notes": ["The formation energy is relative to hcp Sc (ferromagnetic in r²SCAN, unlike the real metal; the moments lower that metal by about 40 meV per Sc atom), ω-Zr (lower in r²SCAN than its usual form), ferromagnetic fcc Ni and fcc Cu.", "No lower state came from starting with parallel or opposed spins. The first, coarse run had moments, which died in the relaxation."]}, "run_times": {"relaxation_and_ground_state": ["The learned potential PET-OMat, first guess at the structure, which DFT may not use (4 atoms): 7 s on 4 vCPUs (AMD EPYC).", "r²SCAN single point, 12 runs: from 6 s (4 atoms, 8×8×8 k-mesh, light settings) to 42 s (8 atoms, 256 k-points, spin-polarised, light settings) on 4 vCPUs (Intel Xeon), summing to 3.7 min.", "r²SCAN relaxation, 3 runs (4 atoms, 4 steps): from 17 s (8×8×8 k-mesh, spin-polarised) to 26 s (15×15×15 k-mesh) on 4 vCPUs (Intel Xeon), summing to 62 s.", "r²SCAN single point with band energies (4 atoms, 9×9×9 k-mesh, bands at 132 k-points): 17 s on 4 vCPUs (Intel Xeon).", "Together these used 21 vCPU-minutes."]}}